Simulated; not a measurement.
{"formula": "YZrGa3", "space_group": "Cmcm", "property": "Bader charges", "method": {"name": "r²SCAN, with Bader's analysis of the density", "program": "our DFT code", "known_error": "In our tests on over 100 crystals, our DFT code's and VASP's mean charges of an element differed by 0.01 e in the median, and by about 0.3 e at most, in perchlorates, where our DFT code's match a calculation with all the electrons."}, "notes": ["Sites are numbered by element in the order of the structure's list, and are given only where an element's atoms differ by 0.05 e or more.", "A Bader charge is not an oxidation state: in a salt it's usually smaller, and in an alloy it also counts how the atoms share the space.", "Our own script averages the atoms' charges, and gives any maximum of the density on a bond between two like atoms of a non-metal or metalloid to those atoms.", "Electrons between the atoms, as in an electride, count as an atom's unless the density has a maximum there."], "structure": {"cell": {"a": 4.025, "b": 24.875, "c": 4.019}, "sites": [["Y", "4c", 0, 0.0753, 0.25], ["Zr", "4c", 0, 0.7938, 0.25], ["Ga", "4c", 0, 0.3769, 0.25], ["Ga", "4c", 0, 0.4747, 0.25], ["Ga", "4c", 0, 0.6819, 0.25]], "relaxed_in": "r²SCAN", "starting_structure": "a calculated one from the Alexandria database"}, "values": {"mean_charges_e": {"Y": 1.64, "Zr": 1.36, "Ga": -1.0}, "charges_of_unlike_sites_e": {"Ga1": -0.97, "Ga2": -0.81, "Ga3": -1.21}, "mean_basin_volumes_Å3": {"Y": 16.3, "Zr": 17.3, "Ga": 22.3}}, "ground_state": {"method": "r²SCAN", "program": "our DFT code", "energy_above_hull_meV_per_atom": 28, "magnetic_order": "none"}, "run_times": {"this_property": ["Our DFT code, r²SCAN single point with Bader charges (10 atoms, 528 k-points): 42 s on 4 vCPUs (AMD EPYC)."]}}